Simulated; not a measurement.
{"series": "Guests put into the same voids of amorphous Ta₄N₅, in which only the guest changes", "guest": "Hf", "host": "amorphous Ta₄N₅", "what": "One extra Hf atom, put in turn into each cell's roomiest void and the roomiest that lies 4.5 Å or more from that, and the lowest way that was found out of the place in which it comes to rest. That can be the site of a host atom, which it has pushed away. These are single hops, often uphill or with neighbours moving too, and not a path across the film.", "method": "Plane-wave PAW DFT in our DFT code, in neutral cells at the host's own lattice, with a Gaussian smearing of 0.1 eV and no vibrational terms. r²SCAN relaxed the atoms to about 0.025 eV/Å, and ran climbing-image elastic bands to 0.06, at the one k-point (¼, ¼, ¼) and without the program's default test that a top has only one unstable direction. Its energies are single points with a search for lower electronic states, on a shifted 2×2×2 mesh, with a smooth cutoff centred on 510 eV, and are extrapolated to no smearing. PBEsol and RPBE have the same structures, scaled to the host's volume in that functional, with no relaxation or search of their own, so a very low barrier can come out negative. They start from r²SCAN's state, or for a foreign guest from V to Ni afresh, with a moment on it.", "search": "The learned potential PET-MAD-S 1.6 let the guest fall, up to six times, to any lower state that it found within 2 Å or behind a barrier under 0.3 eV. It then pulled it in up to 16 directions until it rested in a well 2 Å or more away, and relaxed up to six of those paths. r²SCAN ran up to four of the lowest. From r²SCAN's start, another learned potential then made bands to up to 32 points around the guest, and r²SCAN ran up to three of the lowest. Where r²SCAN met a lower start, both searches proposed again from there, for up to six rounds in all. r²SCAN's lowest band from the last start that moves the guest 1.8 Å or more is given, with any that ends in a well preferred. In 3 of the voids a like guest's result pointed to a much lower path or site, so its path, or its whole structure with this guest in its place, was tried too, with more rounds from any lower start. ", "definitions": "The solution energy is the cell's with the guest, less the host's and that of an atom of the guest's element. Where the host relaxed to a lower state once the guest was taken out, that state is the reference (host_settled_by_eV). The barrier is the path's top over its start, and the top over the element is the sum of those two. Any settling of the glass along the path counts in its top and end. Where the guest's resting place includes the chief moves of a still lower state, which the same cell reached once a guest was taken out in another run, that one is the reference (host_settled_in_another_run_by_eV). An element's reference is its crystal, relaxed in each functional: hexagonal close-packed Hf. A rate is (kT/h) exp(−barrier/kT), with that prefactor assumed, for a guest that is already at the start. It ignores the hop back, and so is no rate of diffusion. Neighbours lie within 0.45 Å of the sum of the two covalent radii. Charges and volumes are Bader's, and are null where the program warned of unstable basins at or beside the guest, and for Be, whose charges proved erratic. Moments are Hirshfeld's, and in a host that is otherwise no magnet a small one on the cell alone may be an artefact. atoms_near lists those within 3.6 Å of the guest, by their x, y and z from it in Å. band is at the one k-point, and gives each image's distance of the guest from its start in Å, and its energy in eV. Of the other bands, an unfinished one was usually stopped as too high, so its top is no saddle, and one to no well ends under 0.05 eV below its top. band's_warnings are the program's own codes. estimated_change_at_a_relaxed_volume_eV comes from the pressures and the bulk modulus, and isn't included in any value.", "lab_check": "This missed its check. It rests on three loose measurements of Cu's activation energy, with a mark of 25% on average. The last probably includes the energy of solution, and our mean top over the element is 58% under it. We found no value that we could use for amorphous Ta–N, Ta–Si–N, Ti–Si–N, W–N or a carbide. In 32 scored cases in metallic glasses the same barrier was on average 53% off, and too low in all. So these single hops' barriers and rates shouldn't be taken for those of long-range diffusion. No solution energy was checked.", "known_errors": "Sites differ, so in nitrides and carbides a case's mean solution energy has a standard error of about 0.24 eV (34% of its typical size), and its mean barrier one of 0.23 eV (18%). In other hosts those are 0.16 eV (26%) and 0.18 eV (16%). A missed path leaves a barrier too high, and a missed site leaves a solution energy too high and usually its barrier too low. A settling of the glass that no run exposed counts as binding, and leaves a solution energy too low. The later rounds of the search lowered the first round's top by over 0.1 eV in 161 of 791 voids. In 5% of hops the motion across the top is chiefly the host's, so the barrier of the guest's own step may differ. In 15 cases, a search twice as hard from another seed moved 90 solution energies by a mean of 0.24 eV (31% of their mean size): 22 down and 14 up by over 0.1 eV, and at worst by 2.0. It moved 88 barriers by a mean of 0.29 eV (22% of their mean size): 22 down and 24 up by over 0.1 eV, and at worst by 2.5. It moved those 15 cases' mean barriers by a mean of 0.16 eV (12% of their mean size). Going from the one k-point to the mesh moved 1309 barriers of voids and vacancies by a mean of 0.05 eV (5% of their mean size), and a 3×3×3 mesh then moved 16 voids' barriers by a mean of 0.02 eV (1% of their mean size). VASP's r²SCAN, on the same structures, differed from 23 barriers by a mean of 0.005 eV (0.5% of their mean size). The test of a top's order left 13 voids' barriers unchanged, 12 of them in metallic glasses. Three more, in trial cells of nitrides, gave no comparison, as the repeat found a lower start. No larger cell was tried.", "the_host": {"cells": "3 periodic cells with no surface, chosen from four or five for a low energy and no strong Bragg peak, though so small a cell can be partly ordered or demixed. Learned potentials quenched them from the melt (NEP89, under 1 GPa, at about 600 K/ps), with springs to keep hot anions from pairing. The learned PET-MAD-S 1.6 annealed each briefly and kept whichever of 330 or more local disturbances, swaps of unlike atoms among them, lowered it, and r²SCAN relaxed it to about zero stress. Such a glass can still settle further, and a deposited film can be more porous, less pure or crystalline.", "atoms_in_a_cell": {"N": 65, "Ta": 52}, "in_r²SCAN_without_spin": {"density_g_cm3": 12.26, "one_cell's_rough_bulk_modulus_GPa": 240, "states_at_the_Fermi_level_per_eV_and_atom": 0.22, "mean_Bader_charges_e": {"N": -1.66, "Ta": 2.08}}}, "over_the_voids": {"solution_energy_eV": {"count": 6, "r²SCAN's_range": [-1.67, -0.3], "r²SCAN's_standard_error": 0.21, "methods'_agreement_beyond_0.05_eV": {"on_each_member's_sign": {"agree": 6, "disagree": 0}, "on_each_pair's_order": {"agree": 12, "disagree": 1, "too_close_to_tell": 2}}}, "barrier_eV": {"count": 6, "r²SCAN's_range": [0.71, 2.4], "r²SCAN's_standard_error": 0.28, "methods'_agreement_beyond_0.05_eV": {"on_each_member's_sign": {"agree": 6, "disagree": 0}, "on_each_pair's_order": {"agree": 12, "disagree": 0, "too_close_to_tell": 3}}}, "top_over_the_element_eV": {"count": 6, "r²SCAN's_range": [-0.4, 1.0], "r²SCAN's_standard_error": 0.22, "methods'_agreement_beyond_0.05_eV": {"on_each_member's_sign": {"agree": 2, "disagree": 2, "too_close_to_tell": 2}, "on_each_pair's_order": {"agree": 13, "disagree": 1, "too_close_to_tell": 1}}}}, "voids": [{"cell": 1, "solution_energy_eV": {"PBEsol": -1.99, "RPBE": -1.11}, "barrier_eV": {"PBEsol": 1.92, "RPBE": 1.34}, "top_over_the_element_eV": {"PBEsol": -0.07, "RPBE": 0.23}, "end_over_start_eV": {"PBEsol": 0.92, "RPBE": 0.54}, "log10_of_the_hop's_rate_per_s": {"100 °C": {"r²SCAN": -8.5, "PBEsol": -13.1, "RPBE": -5.2, "spread": 7.9}, "400 °C": {"r²SCAN": 1.3, "PBEsol": -1.3, "RPBE": 3.1, "spread": 4.4}}, "in_r²SCAN": {"start's_distance_from_the_void_Å": 0.3, "at_the_start": {"neighbours": {"N": {"count": 7, "shortest_Å": 2.13, "mean_Å": 2.27}, "Ta": {"count": 10, "shortest_Å": 2.86, "mean_Å": 3.14}}, "charge_e": 2.11, "volume_Å³": 10.6, "moment_μB": 0.0}, "host_atoms_displaced_over_1_Å_at_the_start": {}, "rise_in_the_cell's_pressure_on_insertion_GPa": 0.96, "estimated_change_at_a_relaxed_volume_eV": {"solution_energy": -0.02, "barrier": -0.09}, "at_the_top": {"neighbours": {"N": {"count": 5, "shortest_Å": 2.03, "mean_Å": 2.28}, "Ta": {"count": 10, "shortest_Å": 2.79, "mean_Å": 3.22}}, "charge_e": 1.98, "volume_Å³": 12.0, "moment_μB": 0.0}, "moving_most_across_the_top": "the guest", "at_the_end": {"neighbours": {"N": {"count": 5, "shortest_Å": 2.01, "mean_Å": 2.18}, "Ta": {"count": 8, "shortest_Å": 2.88, "mean_Å": 3.06}}, "charge_e": 1.94, "volume_Å³": 11.3, "moment_μB": 0.0}, "jump_Å": 2.28, "neighbours_left_behind": 9, "other_atoms_that_moved_over_1_Å": [], "band": [[0.0, 0.0], [0.1, 0.11], [0.2, 0.32], [0.2, 0.97], [1.3, 1.73], [2.2, 0.65], [2.3, 0.56]], "band's_warnings": ["neb_end_point"], "other_bands'_tops_eV": ["1.79", "2.00", "2.31 (unfinished)", "5.39 (unfinished)"], "proposed_paths_that_gave_no_band": 2, "moved_with_spin": false, "rise_in_the_cell's_pressure_from_start_to_top_GPa": 1.46}}, {"cell": 1, "solution_energy_eV": {"r²SCAN": -1.62, "PBEsol": -1.85, "RPBE": -1.21}, "barrier_eV": {"r²SCAN": 1.28, "PBEsol": 1.21, "RPBE": 1.32}, "top_over_the_element_eV": {"r²SCAN": -0.35, "PBEsol": -0.63, "RPBE": 0.1}, "end_over_start_eV": {"r²SCAN": 0.34, "PBEsol": 0.45, "RPBE": 0.37}, "log10_of_the_hop's_rate_per_s": {"100 °C": {"r²SCAN": -4.3, "PBEsol": -3.5, "RPBE": -4.9, "spread": 1.4}, "400 °C": {"r²SCAN": 3.6, "PBEsol": 4.1, "RPBE": 3.3, "spread": 0.8}}, "host_settled_by_eV": {"r²SCAN": 0.05}, "in_r²SCAN": {"start's_distance_from_the_void_Å": 0.6, "at_the_start": {"neighbours": {"N": {"count": 6, "shortest_Å": 2.14, "mean_Å": 2.24}, "Ta": {"count": 8, "shortest_Å": 2.79, "mean_Å": 3.2}}, "charge_e": 2.21, "volume_Å³": 11.5, "moment_μB": 0.0, "atoms_near": "N -1.80 -1.09 0.38; N 0.41 -0.92 1.91; N -1.38 1.64 0.38; N 1.35 1.69 0.62; N 2.01 -0.78 -0.82; N -0.14 -2.01 -1.29; Ta -0.11 -2.68 0.75; N -0.01 2.23 -2.01; Ta 2.74 1.11 -0.75; Ta 1.79 0.64 2.53; Ta -0.12 2.79 1.56; Ta -2.13 1.78 -1.60; Ta -2.18 -1.85 -1.59; N -0.14 1.49 3.02; Ta -2.97 0.88 1.49; Ta 1.28 -1.71 -2.74; N -3.07 -0.07 -1.84"}, "host_atoms_displaced_over_1_Å_at_the_start": {}, "rise_in_the_cell's_pressure_on_insertion_GPa": 2.2, "estimated_change_at_a_relaxed_volume_eV": {"solution_energy": -0.12, "barrier": 0.1}, "at_the_top": {"neighbours": {"N": {"count": 5, "shortest_Å": 1.98, "mean_Å": 2.27}, "Ta": {"count": 11, "shortest_Å": 3.03, "mean_Å": 3.5}}, "charge_e": 2.33, "volume_Å³": 12.6, "moment_μB": 0.0}, "moving_most_across_the_top": "the guest", "at_the_end": {"neighbours": {"N": {"count": 6, "shortest_Å": 2.09, "mean_Å": 2.22}, "Ta": {"count": 10, "shortest_Å": 2.99, "mean_Å": 3.36}}, "charge_e": 2.37, "volume_Å³": 11.5, "moment_μB": 0.0}, "jump_Å": 2.86, "neighbours_left_behind": 9, "other_atoms_that_moved_over_1_Å": ["Ta 2.7"], "band": [[0.0, 0.0], [0.5, 0.41], [0.9, 1.06], [0.8, 0.59], [0.9, 0.84], [1.0, 1.01], [1.1, 1.0], [1.6, 0.95], [1.9, 1.31], [2.5, 0.8], [2.9, 0.29]], "other_bands'_tops_eV": ["2.74", "3.38 (unfinished)", "3.42 (unfinished)", "3.51 (unfinished)"], "proposed_paths_that_gave_no_band": 1, "moved_with_spin": false, "rise_in_the_cell's_pressure_from_start_to_top_GPa": -1.61}}, {"cell": 2, "doubts": ["Some of these results are doubtful; see the notes after them."], "solution_energy_eV": {"r²SCAN": -1.41, "PBEsol": -1.54, "RPBE": -1.01}, "barrier_eV": {"r²SCAN": 2.4, "PBEsol": 2.29, "RPBE": 2.1}, "top_over_the_element_eV": {"r²SCAN": 1.0, "PBEsol": 0.76, "RPBE": 1.09}, "end_over_start_eV": {"r²SCAN": 1.32, "PBEsol": 1.15, "RPBE": 1.07}, "log10_of_the_hop's_rate_per_s": {"100 °C": {"r²SCAN": -19.5, "PBEsol": -18.1, "RPBE": -15.5, "spread": 4.0}, "400 °C": {"r²SCAN": -4.8, "PBEsol": -4.0, "RPBE": -2.6, "spread": 2.2}}, "host_settled_in_another_run_by_eV": {"r²SCAN": 0.79}, "in_r²SCAN": {"start's_distance_from_the_void_Å": 0.2, "at_the_start": {"neighbours": {"N": {"count": 6, "shortest_Å": 2.16, "mean_Å": 2.33}, "Ta": {"count": 9, "shortest_Å": 2.88, "mean_Å": 3.14}}, "charge_e": 2.0, "volume_Å³": 12.0, "moment_μB": 0.0}, "host_atoms_displaced_over_1_Å_at_the_start": {"Ta": 1}, "rise_in_the_cell's_pressure_on_insertion_GPa": 1.44, "estimated_change_at_a_relaxed_volume_eV": {"solution_energy": -0.01, "barrier": -0.06}, "at_the_top": {"neighbours": {"N": {"count": 6, "shortest_Å": 2.05, "mean_Å": 2.31}, "Ta": {"count": 9, "shortest_Å": 2.94, "mean_Å": 3.24}}, "charge_e": 2.1, "volume_Å³": 11.9, "moment_μB": 0.0}, "moving_most_across_the_top": "Ta, 3.5 Å from the guest", "at_the_end": {"neighbours": {"N": {"count": 5, "shortest_Å": 2.05, "mean_Å": 2.13}, "Ta": {"count": 10, "shortest_Å": 2.84, "mean_Å": 3.37}}, "charge_e": 2.27, "volume_Å³": 11.3, "moment_μB": 0.0}, "jump_Å": 2.09, "neighbours_left_behind": 6, "other_atoms_that_moved_over_1_Å": ["Ta 2.0"], "band": [[0.0, 0.0], [0.1, 0.12], [0.3, 0.87], [0.5, 2.34], [0.5, 2.04], [0.4, 1.93], [0.5, 1.73], [0.9, 1.72], [1.8, 1.14], [2.1, 1.1], [2.1, 1.26]], "band's_warnings": ["neb_end_point"], "other_bands'_tops_eV": ["2.35", "3.38", "3.39", "3.39", "3.39", "4.02 (unfinished)"], "moved_with_spin": false, "rise_in_the_cell's_pressure_from_start_to_top_GPa": 1.11}, "notes_on_the_results": {"doubts": ["The motion across the top is chiefly that of other atoms, so the barrier of the hopping atom's own step may differ."]}}, {"cell": 2, "doubts": ["Some of these results are doubtful; see the notes after them."], "solution_energy_eV": {"r²SCAN": -0.3, "PBEsol": -0.8, "RPBE": -0.12}, "barrier_eV": {"RPBE": 0.82}, "top_over_the_element_eV": {"PBEsol": -0.04, "RPBE": 0.7}, "end_over_start_eV": {"r²SCAN": 0.26, "PBEsol": 1.04, "RPBE": 0.43}, "log10_of_the_hop's_rate_per_s": {"100 °C": {"r²SCAN": 2.7, "PBEsol": 2.6, "RPBE": 1.8, "spread": 0.9}, "400 °C": {"r²SCAN": 7.5, "PBEsol": 7.4, "RPBE": 7.0, "spread": 0.5}}, "in_r²SCAN": {"start's_distance_from_the_void_Å": 0.6, "at_the_start": {"neighbours": {"N": {"count": 6, "shortest_Å": 2.19, "mean_Å": 2.32}, "Ta": {"count": 9, "shortest_Å": 2.77, "mean_Å": 3.05}}, "charge_e": 1.77, "volume_Å³": 12.0, "moment_μB": 0.0}, "host_atoms_displaced_over_1_Å_at_the_start": {"Ta": 3}, "rise_in_the_cell's_pressure_on_insertion_GPa": 1.14, "estimated_change_at_a_relaxed_volume_eV": {"solution_energy": -0.02, "barrier": 0.02}, "at_the_top": {"neighbours": {"N": {"count": 4, "shortest_Å": 2.16, "mean_Å": 2.27}, "Ta": {"count": 10, "shortest_Å": 2.78, "mean_Å": 3.2}}, "charge_e": 1.61, "volume_Å³": 13.5, "moment_μB": 0.0}, "moving_most_across_the_top": "the guest", "at_the_end": {"neighbours": {"N": {"count": 6, "shortest_Å": 2.1, "mean_Å": 2.28}, "Ta": {"count": 10, "shortest_Å": 2.99, "mean_Å": 3.36}}, "charge_e": 2.13, "volume_Å³": 11.9, "moment_μB": 0.0}, "jump_Å": 2.1, "neighbours_left_behind": 7, "other_atoms_that_moved_over_1_Å": ["Ta 1.8", "N 1.5", "N 1.5", "N 1.1", "N 1.1", "Ta 1.0"], "band": [[0.0, 0.0], [0.2, 0.26], [0.6, 0.8], [1.0, 0.6], [1.1, 0.33], [1.1, -0.33], [1.2, -0.14], [1.7, 0.31], [1.9, 0.76], [2.1, 0.66], [2.1, 0.24]], "band's_warnings": ["neb_end_point"], "other_bands'_tops_eV": ["1.67", "1.12 (unfinished)", "1.93 (unfinished)", "3.97 (unfinished)", "5.42 (unfinished)"], "moved_with_spin": false, "rise_in_the_cell's_pressure_from_start_to_top_GPa": -0.67}, "notes_on_the_results": {"doubts": ["Between its ends the band dips 0.3 eV below both, so the barrier isn't that of leaving the lowest state on the way."]}}, {"cell": 3, "solution_energy_eV": {"r²SCAN": -1.67, "PBEsol": -2.2, "RPBE": -1.34}, "barrier_eV": {"r²SCAN": 2.03, "PBEsol": 2.25, "RPBE": 1.87}, "top_over_the_element_eV": {"r²SCAN": 0.35, "PBEsol": 0.05, "RPBE": 0.54}, "end_over_start_eV": {"r²SCAN": 1.85, "PBEsol": 1.93, "RPBE": 1.65}, "log10_of_the_hop's_rate_per_s": {"100 °C": {"r²SCAN": -14.5, "PBEsol": -17.5, "RPBE": -12.4, "spread": 5.1}, "400 °C": {"r²SCAN": -2.0, "PBEsol": -3.7, "RPBE": -0.9, "spread": 2.8}}, "in_r²SCAN": {"start's_distance_from_the_void_Å": 0.4, "at_the_start": {"neighbours": {"N": {"count": 6, "shortest_Å": 2.1, "mean_Å": 2.23}, "Ta": {"count": 9, "shortest_Å": 2.9, "mean_Å": 3.27}}, "charge_e": 2.21, "volume_Å³": 11.1, "moment_μB": 0.0}, "host_atoms_displaced_over_1_Å_at_the_start": {}, "rise_in_the_cell's_pressure_on_insertion_GPa": 0.64, "estimated_change_at_a_relaxed_volume_eV": {"solution_energy": -0.01, "barrier": -0.04}, "at_the_top": {"neighbours": {"N": {"count": 5, "shortest_Å": 2.1, "mean_Å": 2.39}, "Ta": {"count": 10, "shortest_Å": 2.93, "mean_Å": 3.35}}, "charge_e": 1.98, "volume_Å³": 13.4, "moment_μB": 0.0}, "moving_most_across_the_top": "the guest", "at_the_end": {"neighbours": {"N": {"count": 4, "shortest_Å": 2.13, "mean_Å": 2.19}, "Ta": {"count": 9, "shortest_Å": 2.85, "mean_Å": 3.26}}, "charge_e": 2.02, "volume_Å³": 12.9, "moment_μB": 0.0}, "jump_Å": 2.34, "neighbours_left_behind": 7, "other_atoms_that_moved_over_1_Å": ["Ta 1.8"], "band": [[0.0, 0.0], [0.1, 0.94], [0.1, 0.98], [0.2, 1.27], [0.7, 1.47], [1.7, 2.09], [2.3, 1.83]], "other_bands'_tops_eV": ["2.49", "2.64 (unfinished)", "3.75 (unfinished)", "4.92 (unfinished)"], "moved_with_spin": false, "rise_in_the_cell's_pressure_from_start_to_top_GPa": 0.93}}, {"cell": 3, "doubts": ["Some of these results are doubtful; see the notes after them."], "solution_energy_eV": {"r²SCAN": -1.11, "PBEsol": -1.55, "RPBE": -0.75}, "barrier_eV": {"r²SCAN": 0.71, "PBEsol": 0.54, "RPBE": 0.56}, "top_over_the_element_eV": {"r²SCAN": -0.4, "PBEsol": -1.01, "RPBE": -0.19}, "end_over_start_eV": {"r²SCAN": 0.66, "PBEsol": 0.39, "RPBE": 0.54}, "log10_of_the_hop's_rate_per_s": {"100 °C": {"r²SCAN": 3.3, "PBEsol": 5.6, "RPBE": 5.4, "spread": 2.3}, "400 °C": {"r²SCAN": 7.9, "PBEsol": 9.1, "RPBE": 9.0, "spread": 1.2}}, "in_r²SCAN": {"start's_distance_from_the_void_Å": 0.9, "at_the_start": {"neighbours": {"N": {"count": 6, "shortest_Å": 2.17, "mean_Å": 2.27}, "Ta": {"count": 8, "shortest_Å": 2.79, "mean_Å": 3.18}}, "charge_e": 2.08, "volume_Å³": 11.6, "moment_μB": 0.0, "atoms_near": "N -1.70 0.27 -1.32; N -0.50 -2.00 -0.75; N 1.82 -0.99 0.86; N -0.52 2.22 0.15; N 0.78 0.79 -2.02; N -0.59 -0.82 2.19; Ta -2.31 1.27 0.91; Ta -0.24 -1.10 -2.62; Ta 1.31 -0.21 2.62; N 0.97 1.80 2.40; Ta -0.01 2.68 -1.69; Ta -2.61 -1.67 -0.96; N 2.43 -1.51 -1.85; Ta 1.67 -2.97 -0.21; Ta 3.40 -0.48 -0.31; N 3.09 1.64 0.40; Ta 1.60 3.08 0.91"}, "host_atoms_displaced_over_1_Å_at_the_start": {}, "rise_in_the_cell's_pressure_on_insertion_GPa": 0.93, "estimated_change_at_a_relaxed_volume_eV": {"solution_energy": -0.02, "barrier": -0.02}, "at_the_top": {"neighbours": {"N": {"count": 6, "shortest_Å": 2.13, "mean_Å": 2.39}, "Ta": {"count": 10, "shortest_Å": 2.82, "mean_Å": 3.48}}, "charge_e": 2.21, "volume_Å³": 12.7, "moment_μB": 0.0}, "moving_most_across_the_top": "Ta, 2.8 Å from the guest", "at_the_end": {"neighbours": {"N": {"count": 6, "shortest_Å": 2.17, "mean_Å": 2.33}, "Ta": {"count": 9, "shortest_Å": 2.87, "mean_Å": 3.43}}, "charge_e": 2.27, "volume_Å³": 12.3, "moment_μB": 0.0}, "jump_Å": 2.05, "neighbours_left_behind": 7, "other_atoms_that_moved_over_1_Å": ["Ta 2.2"], "band": [[0.0, 0.0], [0.1, 0.19], [0.3, 0.44], [0.5, 0.4], [0.7, 0.37], [1.1, 0.34], [1.4, 0.26], [1.5, 0.32], [1.6, 0.55], [1.9, 0.74], [2.0, 0.65]], "other_bands'_tops_eV": ["2.12 (unfinished)", "2.78 (unfinished)", "3.11 (unfinished)"], "moved_with_spin": false, "rise_in_the_cell's_pressure_from_start_to_top_GPa": 0.49}, "notes_on_the_results": {"doubts": ["The end lies under 0.05 eV below the top, on the band or in the single points, so the guest may fall straight back."]}}], "run_times": ["a search for paths on the learned potential PET-MAD-S 1.6 (118 atoms): 3,934 s on 16 vCPUs (AMD EPYC).", "r²SCAN relaxations and elastic bands in our DFT code, for a guest in a void, 11 runs (118 atoms): 14 to 175 s each on one H100.", "searches for saddles and their ends with a learned potential, and not DFT, 7 runs (118 atoms): 33 to 164 s each on one shared H100.", "r²SCAN relaxations and elastic bands in our DFT code, for a guest in a void, 8 runs (118 atoms): 632 to 4,922 s each on 16 vCPUs (AMD EPYC, AMD EPYC 9755, AMD EPYC 9R45, Intel Xeon, Intel Xeon 6975P-C).", "searches for lower electronic states, and single points in r²SCAN, PBEsol and RPBE, in our DFT code, 5 runs (117 to 118 atoms): 1,118 to 11,799 s each on 16 vCPUs (AMD EPYC, AMD EPYC 9R45, Intel Xeon).", "searches for lower electronic states, and single points in r²SCAN, PBEsol and RPBE, in our DFT code, 5 runs (117 to 118 atoms): 44 to 127 s each on one H100.", "a search for paths on the learned potential PET-MAD-S 1.6 (118 atoms): 1,065 s on 4 vCPUs (Intel Xeon).", "r²SCAN relaxation of an element's crystal in our DFT code (2 atoms): 15 s on 8 vCPUs (AMD EPYC).", "PBEsol relaxation of an element's crystal in our DFT code (2 atoms): 10 s on 8 vCPUs (AMD EPYC).", "RPBE relaxation of an element's crystal in our DFT code (2 atoms): 11 s on 8 vCPUs (AMD EPYC).", "searches for lower electronic states, and single points in r²SCAN, PBEsol and RPBE, in our DFT code (117 atoms): 42 s on one H200."]}